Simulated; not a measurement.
{"formula": "SrIn4Ge2", "space_group": "Cmmm", "property": "orbital make-up of the electronic states", "method": {"name": "r²SCAN, with Löwdin's projections of the states", "program": "our DFT code", "known_error": "In our tests on 61 crystals, our DFT code and VASP agreed within 0.05 eV on a centre and 1 point on a share nine times in ten, but another choice of orbitals often changes a share by 10 to 60% of itself, and typically moves a centre by 0.1 eV, or by 0.3 for an early metal's d and 0.7 for a metal's p."}, "notes": ["Our DFT code projects the states on free atoms' orbitals, made orthogonal by Löwdin's method, and our own script averages over energy, so counts and shares are approximate.", "A shell's centre is the mean energy of the middle 80% of its filled states, over all its element's atoms, and its marks are the means around their 10% and 90% points. Its count includes its share of the bonds, so a formally empty shell has one too.", "Energies are from the Fermi level, and states are counted down to −17 eV. A shell may have gaps between its marks, so its centre is a mean and needn't be a level. Weight in a distant band can pull a mark far out, and the centre too.", "Densities of states are of both spins, and are converged to about 5%, except beside narrow peaks and in dips. Those at the Fermi level are averaged over about 0.1 eV, so beside a steep edge they take in its tail.", "The rest of the states lies in shells that aren't named, such as most elements' outer s, or in no orbital, as between the atoms. Most metals' empty p shells aren't projected on, so their neighbours' counts and shares take in part of that weight.", "The empty d shell of Sr is projected on for the shares, and not for the counts.", "The d shell of Sr is wide enough to take in part of the neighbours' states, so its weight at the Fermi level can be too high.", "These states are calculated without spin–orbit coupling, which would split In 5p."], "values": {"filled_shells": {"In 5s": {"electrons_per_atom": 1.3, "centre_eV": -4.66, "lower_mark_eV": -8.8, "upper_mark_eV": -0.7}, "In 5p": {"electrons_per_atom": 1.8, "centre_eV": -3.73, "lower_mark_eV": -8.7, "upper_mark_eV": -0.7}, "Ge 4s": {"electrons_per_atom": 1.5, "centre_eV": -8.2, "lower_mark_eV": -10.5, "upper_mark_eV": -2.8}, "Ge 4p": {"electrons_per_atom": 3.0, "centre_eV": -2.82, "lower_mark_eV": -6.8, "upper_mark_eV": -0.6}}, "states_at_the_fermi_level_per_eV_per_atom": 0.45, "mean_states_per_eV_per_atom_in_ranges_from_the_fermi_level": {"−1.5 to 0 eV": 0.43, "−0.3 to 0 eV": 0.47, "0 to 0.3 eV": 0.47, "0 to 1.5 eV": 0.43}, "shares_at_the_fermi_level_percent": {"In 5p": 29, "Ge 4p": 29, "In 5s": 24, "Sr 4d": 10, "Ge 4s": 3, "the rest": 4}, "states_at_the_fermi_level_per_eV_per_atom_of_its_element": {"Sr 4d": 0.33, "In 5s": 0.19, "In 5p": 0.23, "Ge 4s": 0.051, "Ge 4p": 0.46}}, "structure": {"cell": {"a": 4.484, "b": 17.926, "c": 4.562}, "sites": [["Sr", "2a", 0, 0, 0], ["In", "4i", 0, 0.3215, 0], ["In", "4j", 0, 0.1776, 0.5], ["Ge", "4j", 0, 0.4312, 0.5]], "relaxed_in": "r²SCAN", "starting_structure": "a calculated one from the Alexandria database"}, "ground_state": {"method": "r²SCAN", "program": "our DFT code", "energy_above_hull_meV_per_atom": 121, "magnetic_order": "none"}, "notes_on_the_results": {"notes": ["Within 1.5 eV of the Fermi level the density of states, per eV and atom and averaged over about 0.1 eV, is highest (0.49) at −0.65 eV. Within 1.5 eV of the Fermi level it is lowest (0.36) at −1.45 eV."]}, "run_times": {"this_property": ["Our DFT code, r²SCAN single point with density of states, 2 runs (7 atoms, 8×8×8 k-mesh, 15×15×15 k-mesh for the density of states): 32 to 39 s each on 16 vCPUs (AMD EPYC).", "Of these, the runs added for the analysis of the shells (methods run: r²SCAN) used 8.5 vCPU-minutes.", "Of these, the runs added for the analysis of the Fermi level (methods run: r²SCAN) used 10 vCPU-minutes.", "A calculation may also rest on runs that weren't added for it."]}}